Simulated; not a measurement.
{"formula": "GeSi2As3", "space_group": "C2/m", "property": "Bader charges", "method": {"name": "r²SCAN+rVV10, with Bader's analysis of the density", "program": "our DFT code", "known_error": "In our tests on over 100 crystals, our DFT code's and VASP's mean charges of an element differed by 0.01 e in the median, and by about 0.3 e at most, in perchlorates, where our DFT code's match a calculation with all the electrons."}, "notes": ["Sites are numbered by element in the order of the structure's list, and are given only where an element's atoms differ by 0.05 e or more.", "A Bader charge is not an oxidation state: in a salt it's usually smaller, and in an alloy it also counts how the atoms share the space.", "Our own script averages the atoms' charges, and gives any maximum of the density on a bond between two like atoms of a non-metal or metalloid to those atoms."], "caution": "The crystal's structure or ground state is in some doubt; see the notes after the results.", "values": {"mean_charges_e": {"Ge": 0.23, "Si": 0.82, "As": -0.63}, "charges_of_unlike_sites_e": {"Si1": 0.91, "Si2": 0.74, "As1": -0.63, "As2": -0.45, "As3": -0.81}, "mean_basin_volumes_Å3": {"Ge": 19.1, "Si": 15.6, "As": 29.6}}, "structure": {"cell": {"a": 16.259, "b": 3.701, "c": 9.627, "beta": 106.33}, "sites": [["Ge", "4i", 0.2391, 0, 0.296], ["Si", "4i", 0.1294, 0, 0.4166], ["Si", "4i", 0.4334, 0, 0.9124], ["As", "4i", 0.1498, 0, 0.0443], ["As", "4i", 0.1599, 0, 0.6723], ["As", "4i", 0.4617, 0, 0.6795]], "relaxed_in": "r²SCAN+rVV10", "starting_structure": "a calculated one from the Open Quantum Materials Database"}, "ground_state": {"method": "r²SCAN+rVV10", "program": "our DFT code", "energy_above_hull_meV_per_atom": 8, "magnetic_order": "none"}, "notes_on_the_results": {"notes": ["The remaining notes are on the crystal's structure and ground state.", "The crystal lies 8 meV per atom above another structure of this formula, one from OQMD in space group C2/m too but with its atoms arranged differently.", "At its size, the gap in r²SCAN+rVV10 is typically 20 to 40% too narrow, by our tests, and can be under half the real one."]}, "run_times": {"this_property": ["Our DFT code, r²SCAN+rVV10 single point with Bader charges (12 atoms, 144 k-points): 12 s on 16 vCPUs (AMD EPYC)."]}}